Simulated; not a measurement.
{"formula": "Lu6RuO12", "space_group": "R-3", "property": "relaxed structure and formation energy", "method": {"name": "r²SCAN", "program": "dft", "known_error": "On oxides and halides in our tests, it missed measured formation enthalpies by 0.07 eV per atom and volumes by 1% on average. Its competing phases and elements may have used one too. Put on one zero, their energies agreed within 0.13 meV per atom in nine of ten, but about one magnetic run in fifty ended in another state."}, "notes": ["A learned potential took the relaxation's first steps, and DFT finished it. No distortion of lower symmetry was looked for, except any that an order of spins or orbitals brings, so the crystal may be unstable against one.", "The hull is built from a list of measured and predicted phases of these elements, in the same method. Most of those were relaxed by a learned potential and then loosely by DFT, which in a few left the potential's cell as it was.", "In our tests the cohesive energies of 22 transition metals missed by 0.4 eV per atom on average, and a compound carries its elements' errors in proportion.", "The states at the Fermi level are averaged over about 0.1 eV.", "A label such as O1 counts that element's sites, in the structure's order.", "The formation energy is relative to hcp Lu (ferromagnetic in r²SCAN, unlike the real metal; the moments lower it by about 25 meV per atom), hcp Ru and O₂ molecules.", "Our list of phases has no other structure of this formula, so none was compared.", "Without a U, r²SCAN can turn an insulating oxide or halide with moments into a metal.", "The calculation leaves out spin–orbit coupling, which is strong on Ru, and can change or remove the moments, and with them the order and any gap.", "r²SCAN can give a metal moments that are too large, or that the real one lacks, and can choose the wrong order."], "caution": "Some of these results are doubtful; see the notes after them.", "values": {"formation_energy_eV_per_atom": -3.256, "energy_above_hull_meV_per_atom": 3, "cohesive_energy_eV_per_atom": 6.75, "band_gap_eV": 0.0, "states_at_fermi_level_per_eV_per_atom": 0.49, "unenhanced_sommerfeld_coefficient_mJ_per_K2_per_mol_of_atoms": 1.16, "density_g_per_cm3": 9.31, "volume_Å3_per_atom": 12.61, "magnetic_order": "ferromagnetic", "kind_of_order_is_decided_in_this_method": true, "net_moment_μB_per_formula_unit": 2.0, "dimensions_of_bonding": 3, "is_polar": false, "nearest_neighbours_Å": {"Ru–O": 1.95, "Lu–O": 2.14}, "neighbours": {"Lu": "7 O at 2.14 to 2.57 Å", "Ru": "6 O at 1.95 Å [RuO₆ octahedron, angles 85 to 95°]", "O1": "4 Lu at 2.14 to 2.26 Å", "O2": "1 Ru at 1.95 Å and 3 Lu (1 at 2.29, 1 at 2.32 and 1 at 2.57 Å)"}, "shortest_distances_of_other_pairs_Å": {"Lu–Lu": 3.48, "Lu–Ru": 3.49}, "lowest_mixture_of_other_formulas": [{"formula": "Lu2O3", "space_group": "Ia-3", "share_of_atoms": 0.658, "formation_energy_eV_per_atom": -3.86, "structure_is_from": "the Materials Project"}, {"formula": "LuRuO4", "space_group": "P2_1/c", "share_of_atoms": 0.316, "formation_energy_eV_per_atom": -2.276, "structure_is_by_analogy": true}, {"formula": "O2", "space_group": "C2/m", "share_of_atoms": 0.026, "formation_energy_eV_per_atom": -0.028, "structure_is_from": "the Materials Project"}], "energy_above_that_mixture_meV_per_atom": 3}, "structure": {"cell": {"a": 9.555, "c": 9.088}, "sites": [["Lu", "18f", 0.0435, 0.2567, 0.6452], ["Ru", "3a", 0, 0, 0], ["O", "18f", 0.0326, 0.2217, 0.3992], ["O", "18f", 0.0391, 0.1894, 0.8874]], "relaxed_in": "r²SCAN", "before_relaxation": {"source": "a guess, made by putting other elements into another crystal's structure, and relaxing or resizing it with learned potentials", "space_group": "R-3", "cell": {"a": 9.518, "c": 9.077}, "sites": [["Lu", "18f", 0.0429, 0.2557, 0.6453], ["Ru", "3a", 0, 0, 0], ["O", "18f", 0.032, 0.2221, 0.4], ["O", "18f", 0.0405, 0.189, 0.8878]]}}, "notes_on_the_results": {"notes": ["The relaxed crystal is itself among the listed phases, one built by analogy with a form of Tm₆RuO₁₂.", "The Ru ions lie on a symmetry axis and, by a rough count from the net moment, may have their d level partly filled. Uniform strains that split it led to no clearly lower state, but no run started from a Jahn–Teller distortion that alternates from ion to ion. So r²SCAN could have missed a gap that needs such a distortion, or an order of the orbitals or charges.", "Its Fermi level lies about 0.1 eV below a gap of about 1.1 eV, with 1 hole between them for every 19 atoms."]}, "run_times": {"relaxation_and_ground_state": ["The learned potential PET-MAD, first guess at the structure, which DFT may not use (19 atoms): 15 s on 4 vCPUs (AMD EPYC).", "r²SCAN single point, 2 runs (19 atoms): 13 s (128 k-points, light settings) and 14 s (54 k-points, spin-polarised) on 4 vCPUs (AMD EPYC).", "r²SCAN single point, 12 runs (spin-polarised): from 9 s (19 atoms, 100 k-points, light settings) to 3.4 min (76 atoms, 128 k-points) on 16 vCPUs, summing to 8.8 min.", "r²SCAN relaxation, 4 runs (spin-polarised): from 19 s (19 atoms, 160 k-points, 6 steps) to 2.8 min (76 atoms, 48 k-points, 5 steps) on 16 vCPUs (AMD EPYC), summing to 5.3 min.", "r²SCAN single point with band energies, 3 runs (19 atoms, 8×8×8 k-mesh, spin-polarised): from 28 s (bands at 15 k-points) to 39 s (bands at 178 k-points) on 16 vCPUs (AMD EPYC), summing to 1.7 min.", "Together these used 4.3 vCPU-hours."]}}